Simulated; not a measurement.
{"formula": "V5Ru6Rh", "space_group": "Immm", "property": "Bader charges", "method": {"name": "r²SCAN, with Bader's analysis of the density", "program": "our DFT code", "known_error": "In our tests on over 100 crystals, our DFT code's and VASP's mean charges of an element differed by 0.01 e in the median, and by about 0.3 e at most, in perchlorates, where our DFT code's match a calculation with all the electrons."}, "notes": ["Sites are numbered by element in the order of the structure's list, and are given only where an element's atoms differ by 0.05 e or more.", "A Bader charge is not an oxidation state: in a salt it's usually smaller, and in an alloy it also counts how the atoms share the space.", "Our own script averages the atoms' charges, and gives any maximum of the density on a bond between two like atoms of a non-metal or metalloid to those atoms.", "Electrons between the atoms, as in an electride, count as an atom's unless the density has a maximum there."], "structure": {"cell": {"a": 4.063, "b": 6.551, "c": 12.147}, "sites": [["V", "2a", 0, 0, 0], ["V", "4i", 0, 0, 0.358], ["V", "4j", 0.5, 0, 0.1847], ["Ru", "4h", 0, 0.2831, 0.5], ["Ru", "8l", 0, 0.228, 0.1694], ["Rh", "2d", 0.5, 0, 0.5]], "relaxed_in": "r²SCAN", "starting_structure": "a calculated one from the Alexandria database"}, "values": {"mean_charges_e": {"V": 1.15, "Ru": -0.86, "Rh": -0.57}, "charges_of_unlike_sites_e": {"Ru1": -0.78, "Ru2": -0.9}, "mean_basin_volumes_Å3": {"V": 9.2, "Ru": 16.7, "Rh": 15.5}}, "ground_state": {"method": "r²SCAN", "program": "our DFT code", "energy_above_hull_meV_per_atom": 49, "magnetic_order": "none"}, "run_times": {"this_property": ["Our DFT code, r²SCAN single point with Bader charges (12 atoms, 540 k-points): 52 s on 4 vCPUs (AMD EPYC)."]}}